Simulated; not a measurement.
{"title": "In in place of Ga, by its depth in GaAs(001)-c(4×4)β", "sort": "surface segregation", "process": "epitaxy on GaAs from the vapour, or its doping, pretreatment or contamination", "equation": "In (deep) + Ga (shallow) → In (shallow) + Ga (deep)", "surface": "GaAs(001)-c(4×4)β: blocks of three As dimers on a whole layer of As. It is clean.", "series": [{"series": "surface segregation, as the dopant changes (its sublattice: cation sites; crystal: GaAs; face: (001)-c(4×4)β; cover: none)", "what_changes": "the dopant", "here": "In"}, {"series": "surface segregation, as the crystal changes (dopant: In; its sublattice: cation sites; face: (001)-c(4×4)β; cover: none)", "what_changes": "the crystal", "here": "GaAs"}, {"series": "surface segregation, as the face changes (dopant: In; its sublattice: cation sites; crystal: GaAs; cover: none)", "what_changes": "the face", "here": "(001)-c(4×4)β"}, {"series": "surface segregation, as the strain changes (dopant: In; its sublattice: cation sites; crystal: GaAs; face: (001)-c(4×4)β; cover: none)", "what_changes": "the strain", "here": "none"}], "method": {"slab": "The slab has 14 atomic layers, and was built at the bulk's r²SCAN+rVV10 lattice constants. Its lowest two layers are held, as is the underside's ending of H on three dangling bonds in four. The top's reconstruction and cover were chosen, and weren't tested against others. The dopant was relaxed from the lattice's sites. No other form, such as an interstitial, was searched for. For this record DFT relaxed all but the 28 held atoms of the slab's 122 (Ga₄₇InAs₆₂H₁₂), in a periodic cell of 11.30 by 11.30 Å at 90° (1.28 nm²) that is 32.5 Å high.", "dft": "Plane-wave PAW DFT in our DFT code, with a cutoff of 510 eV (around which the plane waves fade out), a 2×2 mesh of k-points shifted from Γ by 0.5 and 0.5 of a step, Gaussian smearing of 0.02 eV and a dipole correction. Structures were converged on r²SCAN+rVV10's own forces, to 0.03 eV/Å unless a doubt says otherwise, by our optimiser, in which a learned potential only chooses the next point. Each energy is then a single point with a search for lower electronic states, magnetic ones included. The values in HSE06-D3(BJ), rev-vdW-DF2, RPBE and ωB97M-V are such single points on r²SCAN+rVV10's structures, and not those methods' own minima or saddles. RPBE has no dispersion term, so can put a state that dispersion binds, as it does a large adsorbed molecule, far too high.", "search": "Each slab was relaxed by DFT from the built lattice, with no search for rebuilt forms, so a lower form may exist."}, "known_errors": ["This sort of step missed our check against measurements. Against 6 measured segregation enthalpies on Si(001) and Ge(001), r²SCAN+rVV10 was off by 0.29 eV on average (53% of their mean size), and too low in 4. On the same structures the error was 0.30 eV (53%) in HSE06-D3(BJ), 0.26 eV (47%) in rev-vdW-DF2, 0.28 eV (51%) in RPBE. Of 9 differences over 0.3 eV between those cases, r²SCAN+rVV10 had the right sign in 8, and was off by 0.39 eV (72%) on average. The references are all one laboratory's, from growth that may not have reached equilibrium, and no compound was checked.", "On our structures, mostly of non-metals, VASP's single points repeated 133 of r²SCAN+rVV10's barriers to 0.008 eV on average (1% of their mean size), and 159 reaction energies to 0.012 eV (1%). A finer k-mesh moved such values by under 0.01 eV on average (under 1%), and by 0.17 eV at most.", "Segregation energies can depend more on the k-mesh than that average, where the dopant gives a carrier. A dopant can also give its carrier to the surface's own states, and its energy then needn't have levelled off by the deep reference's layer.", "Energies are electronic ones, extrapolated to no smearing, with no zero-point, thermal or entropy terms and no spin–orbit coupling. They hold for this slab and coverage, and the slab's size wasn't varied for this case."], "values": [{"quantity": "segregation energy to the third atomic layer", "definition": "The neutral slab's energy with the In atom there, less that with it in the ninth atomic layer, so it's negative where the shallower site is favoured. There is one In atom to 128 Å² of the face, so neither state is the dilute bulk's. Where a layer has several such sites, the lowest counts.", "eV": {"r²SCAN+rVV10": -0.26, "HSE06-D3(BJ)": -0.25, "rev-vdW-DF2": -0.22, "RPBE": -0.22, "ωB97M-V": -0.26}, "agreement": "The slab's 4 methods with dispersion agree on the sign, and span 0.04 eV, or 15% of r²SCAN+rVV10's value. RPBE, without dispersion, has the same sign as r²SCAN+rVV10."}, {"quantity": "segregation energy to the fifth atomic layer", "definition": "As for the value before, at this site.", "eV": {"r²SCAN+rVV10": -0.05, "HSE06-D3(BJ)": -0.04, "rev-vdW-DF2": -0.03, "RPBE": -0.03, "ωB97M-V": -0.05}, "agreement": "The slab's 4 methods with dispersion agree on the sign, and span 0.02 eV."}, {"quantity": "segregation energy to the seventh atomic layer", "definition": "As for the value before, at this site.", "eV": {"r²SCAN+rVV10": -0.05, "HSE06-D3(BJ)": -0.05, "rev-vdW-DF2": -0.04, "RPBE": -0.03, "ωB97M-V": -0.05}, "agreement": "The slab's 4 methods with dispersion agree on the sign, and span 0.01 eV."}], "states": {"about": "All of these are r²SCAN+rVV10's, unless a key names another method. An atom's number is its place in the cell, and a bonded neighbour is any atom within about 1.3 times the sum of the covalent radii, which at a saddle can be a mere contact. Bader's charges are left out where their basins were doubtful, and on a slab with covalent bonds between like atoms, where their signs can mislead. Löwdin's are on another scale, and are too positive by the electrons that their orbitals miss, as their mean shows. A slab's gap and edges are those of the whole thin slab at its k-points, surface states and underside included, so they aren't the material's own. Those points omit Γ, so they can overstate even the slab's gap, and serve only to compare states. The dipole is the whole cell's, and is positive where its positive end is on top.", "each": [{"state": "In in the third atomic layer", "formula": "Ga₄₇InAs₆₂H₁₂", "forms_relaxed_by_dft": 3, "bonded_neighbours_Å": {"In18": "As7 2.60, As24 2.61, As25 2.65, As10 2.72"}, "loewdin_charges_e": {"In18": 0.26, "mean of all atoms": 0.03}, "gap_eV": {"r²SCAN+rVV10": 1.22, "HSE06-D3(BJ)": 1.65}, "band_edges_from_the_vacuum_eV": {"r²SCAN+rVV10": {"highest_filled": -5.29, "lowest_empty": -4.06}, "HSE06-D3(BJ)": {"highest_filled": -5.49, "lowest_empty": -3.84}}, "dipole_e_Å": -0.4, "positions_Å": "As7 3.97 1.14 24.38; As10 7.13 4.37 23.86; In18 5.45 2.54 22.77; As24 7.05 1.31 21.11; As25 4.10 4.20 21.21"}, {"state": "In in the fifth atomic layer", "formula": "Ga₄₇InAs₆₂H₁₂", "forms_relaxed_by_dft": 3, "bonded_neighbours_Å": {"In36": "As28 2.58, As42 2.59, As43 2.59, As25 2.62"}, "loewdin_charges_e": {"In36": 0.27, "mean of all atoms": 0.03}, "gap_eV": {"r²SCAN+rVV10": 1.27, "HSE06-D3(BJ)": 1.7}, "band_edges_from_the_vacuum_eV": {"r²SCAN+rVV10": {"highest_filled": -5.3, "lowest_empty": -4.03}, "HSE06-D3(BJ)": {"highest_filled": -5.5, "lowest_empty": -3.81}}, "dipole_e_Å": -0.41, "positions_Å": "As25 4.05 4.05 21.41; As28 7.07 7.07 20.97; In36 5.47 5.47 19.73; As42 7.05 4.08 18.23; As43 4.08 7.06 18.22"}, {"state": "In in the seventh atomic layer", "formula": "Ga₄₇InAs₆₂H₁₂", "forms_relaxed_by_dft": 3, "bonded_neighbours_Å": {"In52": "As60 2.59, As42 2.59, As44 2.60, As58 2.60"}, "loewdin_charges_e": {"In52": 0.27, "mean of all atoms": 0.03}, "gap_eV": {"r²SCAN+rVV10": 1.25, "HSE06-D3(BJ)": 1.67}, "band_edges_from_the_vacuum_eV": {"r²SCAN+rVV10": {"highest_filled": -5.3, "lowest_empty": -4.05}, "HSE06-D3(BJ)": {"highest_filled": -5.5, "lowest_empty": -3.83}}, "dipole_e_Å": -0.41, "positions_Å": "As42 6.89 4.06 18.40; As44 9.95 7.12 18.40; In52 8.40 5.60 16.96; As58 9.90 4.11 15.44; As60 6.93 7.08 15.42"}, {"state": "In in the ninth atomic layer", "formula": "Ga₄₇InAs₆₂H₁₂", "forms_relaxed_by_dft": 3, "bonded_neighbours_Å": {"In66": "As74 2.58, As56 2.58, As72 2.59, As58 2.59"}, "loewdin_charges_e": {"In66": 0.26, "mean of all atoms": 0.03}, "gap_eV": {"r²SCAN+rVV10": 1.25, "HSE06-D3(BJ)": 1.67}, "band_edges_from_the_vacuum_eV": {"r²SCAN+rVV10": {"highest_filled": -5.3, "lowest_empty": -4.05}, "HSE06-D3(BJ)": {"highest_filled": -5.5, "lowest_empty": -3.83}}, "dipole_e_Å": -0.41, "positions_Å": "As56 6.93 1.28 15.56; As58 9.91 4.27 15.61; In66 8.44 2.77 14.09; As72 9.92 1.30 12.56; As74 6.92 4.25 12.61"}]}, "run_times": ["r²SCAN+rVV10 relaxation in our DFT code, with the learned potential PET-MAD choosing the steps, 12 runs (122 atoms): 135 to 337 s each on 16 vCPUs (AMD EPYC 9755, AMD EPYC 9R45, Intel Xeon 6975P-C).", "r²SCAN+rVV10 single point in our DFT code, with a search for lower electronic states, 12 runs (122 atoms): 216 to 797 s each on 16 vCPUs (AMD EPYC, Intel Xeon).", "rev-vdW-DF2 single point in our DFT code, with a search for lower electronic states, 4 runs (122 atoms): 274 to 639 s each on 16 vCPUs (AMD EPYC, Intel Xeon).", "RPBE single point in our DFT code, with a search for lower electronic states, 4 runs (122 atoms): 158 to 442 s each on 16 vCPUs (AMD EPYC, Intel Xeon).", "HSE06-D3(BJ) single point in our DFT code, with a search for lower electronic states, 4 runs (122 atoms): 1,179 to 1,967 s each on 32 vCPUs (AMD EPYC 9755, Intel Xeon).", "ωB97M-V single point in our DFT code, with a search for lower electronic states, 4 runs (122 atoms): 4,555 to 7,003 s each on 32 vCPUs (AMD EPYC 9755, Intel Xeon)."]}